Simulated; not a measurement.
{"formula": "LiSi2N3", "space_group": "Cmc2_1", "property": "point defect", "of": {"defect": "Mg on Li's site"}, "method": {"name": "r²SCAN supercell at one k-point, searched from several starting structures in PBEsol, corrected for its size, and set against HSE06's band edges", "program": "VASP 6.6.1, with our DFT code for the band edges and the permittivity, and pydefect 0.10.1 for the correction"}, "notes": ["Charges from +1 to −1 were calculated, in a supercell of 96 atoms whose images lie 10.6 Å apart. There, at one mean-value k-point, away from Γ, VASP relaxed eleven defect structures with PBEsol, and then, with r²SCAN, the best at each charge that the defect held. A relaxation stops, often at its first step in the second functional, once it is predicted to gain under 4 meV more in the first or 8 meV in the second, and that gain is counted. One that runs out of steps may have up to 50 meV left. The size correction (after Kumagai and Oba) uses a static permittivity of 7.7 to 9.5 by axis.", "The remaining notes are on the crystal's structure and ground state.", "The gap in r²SCAN is typically 20 to 30% too narrow, by our tests."], "caution": "Some of these results are doubtful; see the notes after them.", "values": {"host_band_gap_eV": 6.51, "stable_charges": null, "transition_levels": [{"charges": "+1/0", "above_valence_band_eV": null, "below_conduction_band_eV": null}, {"charges": "0/-1", "above_valence_band_eV": null, "below_conduction_band_eV": null}], "formation_energy_with_fermi_level_at_valence_band_top_eV": {"+1": -2.94, "0": null, "-1": 8.01}, "formation_energy_with_fermi_level_in_mid_gap_eV": 0.31, "growth_for_these_energies": {"favours_the_defect": "most", "chemical_potentials_from_elements_at_0_K_eV": {"Mg": -0.99, "Li": -1.2}, "in_equilibrium_with": ["elemental Si", "solid Si₃N₄ from the Materials Project", "solid MgSiN₂ from the Materials Project"]}, "unpaired_electrons": {"+1": 0, "0": 1, "-1": 0}}, "structure": {"cell": {"a": 9.206, "b": 5.286, "c": 4.778}, "sites": [["Li", "4a", 0, 0.159, 0], ["Si", "8b", 0.1658, 0.3366, 0.4875], ["N", "4a", 0, 0.2255, 0.5666], ["N", "8b", 0.1981, 0.3606, 0.126]], "relaxed_in": "r²SCAN", "starting_structure": "a calculated one from the Materials Project"}, "ground_state": {"method": "r²SCAN", "program": "our DFT code", "energy_above_hull_meV_per_atom": 0, "magnetic_order": "none"}, "notes_on_the_results": {"notes": ["Aligned by the mean electrostatic potential, HSE06's valence-band top lies 0.67 eV below r²SCAN's, and its conduction-band bottom 0.09 eV above r²SCAN's, whose gap is 5.75 eV with the supercell's settings. Unless it is said below, a deep level stays put while those edges move, so its depth changes by that edge's shift.", "The charges' crossing (+1/−1) lies 5.47 eV above the valence-band top.", "At a charge of +1, it has 5 N at 2.07 to 2.49 Å, where Li had 4 N at 2.06 to 2.20 Å. At a charge of −1, it has 5 N at 2.09 to 2.22 Å, where Li had 4 N at 2.06 to 2.20 Å. At a charge of 0 the defect has the localised electron. 28% of its orbital is on one N, with 18% in all on two Si and 24% in all on three more N nearby. The first N's 2 bonds to Si, of 1.68 Å, lengthen by 0.03 Å, and its 2 bonds to Li, of 2.07 to 2.10 Å, shorten by between 0.11 and 0.14 Å. The N moves 0.31 Å relative to those neighbours.", "The following capture's numbers are only for information, and aren't settled, since the energy of one of its two charges isn't. At a charge of 0 the defect can capture a hole from the valence-band top, which frees 5.22 eV. The atoms then move, by 2.4 amu^½ Å in mass-weighted distance, and give 2.12 eV to phonons, so the emission peaks at 3.10 eV. Of that relaxation, 0.25 eV is the correction for the cell's size, mostly for the ions' polarisation beyond it. The motion and its forces are only those within the cell. By the forces that set off that motion, the phonons' mean energy is 74 meV, and so the Huang–Rhys factor is 29. That makes the band 0.93 eV wide at half its height in the cold, and 0.99 eV at 300 K. The two states' parabolas cross 1.1 eV up, which is the classical barrier to capture without light. Any error in HSE06's gap passes into these energies.", "At a charge of 0 the electron is loosely trapped. In our tests such ones came out up to 1.1 eV deeper than in HSE06, so that charge's energy and levels aren't settled.", "These numbers aren't settled, and are only for information. The charges that came out stable are +1, 0 and −1. With the Fermi level at the valence-band top, the formation energy came out at 2.29 eV at a charge of 0. A localised carrier's energy is from an orbital of the distorted cell without it, and moves with its band edge from r²SCAN to HSE06. Counted from the valence-band top, the runs put the level (+1/0) at 5.22 eV and the level (0/−1) at 5.72 eV.", "N₂ is taken as no richer than at 1000 K and 1 bar, and all else is at 0 K. With the Fermi level less than 2.94 eV above the valence-band top its energy is below zero, so it would form until it had pushed the Fermi level back.", "Only the nearest neighbours are listed, so longer bonds may be left out. HSE06 often makes so wide a gap too narrow, by a few tenths of an eV or, in the widest, by over 2 eV, so levels may lie further from one edge or both than is given, and one just inside the true gap may be missed. The edges' error also passes into the formation energies of charged states, and of those with a shallow or localised carrier."], "on_the_method": {"known_error": "Twenty donors' levels were 0.15 eV from measured ones on average, but the seven deeper than 0.1 eV were 0.4 off and the worst 1.4; formation energies were 0.5 eV off for Schottky and Frenkel pairs, nearly all in halides, and a like calculation of neutral oxygen vacancies was 0.8 eV off."}}, "run_times": {"this_property": ["Our DFT code, r²SCAN single point (12 atoms, 96 k-points): 4 s on 4 vCPUs (Intel Xeon 6975P-C).", "Our DFT code, HSE06 single point with band energies (12 atoms, 48 k-points, bands at 6 k-points): 32 s on 16 vCPUs (AMD EPYC).", "Our DFT code, r²SCAN single point with band energies (12 atoms, 216 k-points, bands at 4 k-points): 13 s on 4 vCPUs (Intel Xeon).", "Our DFT code, r²SCAN DFPT Γ-point phonons, permittivity and Born charges with their ground state (12 atoms, 96 k-points, further k-points of its own for the field's response): 46 s on 4 vCPUs (Intel Xeon 6975P-C).", "pydefect, finite-size charge corrections, 14 runs: 2 to 3 s each on 4 vCPUs, summing to 32 s.", "Its runs, timed or not, include those on the perfect crystal, and any on an element, but not those behind its hull of competing phases."]}}